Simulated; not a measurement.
{"title": "Diffusion of Au through ordered TiAlN₂, by N vacancies", "series": ["Au in conducting nitrides, on a non-metal's site", "Guests in ordered TiAlN₂, on the N site"], "method": "Plane-wave PAW DFT in our DFT code, in a neutral periodic cell of the ideal crystal, of fixed size, at 0 K, with no zero-point energy or spin–orbit coupling. The learned potential PET-OMat-S 1.0 proposed starting structures, and gives none of the values. r²SCAN relaxed them with quicker settings: a 2×2×2 k-mesh, a smearing of 0.2 eV, coarser grids, larger cores for a host's late metals, and plane waves that fade out around 390 eV. r²SCAN's energies are single points at those structures, on a 6×6×6 mesh (interpolated from a coarser one) with that cutoff at 510 eV and a search for lower electronic and magnetic states, and are extrapolated from a smearing of 0.1 eV to none. PBEsol, RPBE and optB86b-vdW gave single points on the coarse mesh, with spin only where r²SCAN has moments and with those structures stretched to each one's own lattice, and take r²SCAN's correction for the mesh.", "search": "The potential found 14 forms and tried 79 paths between them. r²SCAN then made 15 relaxations, screened the saddles that could matter by single points, and made 10 climbing-image elastic bands, from bent starts. No saddle's vibrations were calculated. The search allows one vacancy, within 5.1 Å of the guest, and at most one host atom on a wrong site, so it leaves out clusters of vacancies. This is diffusion through the perfect lattice, while in a real film grain boundaries are often much faster.", "definitions": "The migration barrier is the highest saddle of the lowest path found on which the guest can travel without end, over the defect's lowest form. The pair has to travel as a whole, so the vacancy must also get round the guest, or leave it and come back. A binding energy is positive where the two attract. The activation energies are the highest saddle over the lone guest on its site, with and without the cost of making the vacancy, and hold at low temperature while few guests are paired. But where a vacancy costs less than the binding energy, most guests on these sites are paired in equilibrium, so the one with equilibrium vacancies counts from the pair, and equals the migration barrier. Clusters aren't allowed for. A guest that prefers another sort of site has to pay that difference too. A removed host atom joins its own pure element (hexagonal close-packed Ti; face-centred cubic Al; N₂ gas), so energies for different sites aren't for one equilibrium. A relaxation volume is by how much the defect would swell the crystal at a fixed shape (which the bulk modulus also assumes), and directions are on the conventional cell's three axes.", "known_errors": "Against measurements, the main method's activation energies with equilibrium vacancies, taken at a pure element's chemical potential or midway between the two and not at these records' narrower limits, were 51% off on average (2.25 eV, and at worst 101% too high, for Mo in MoSi₂) for 10 cases in TiC, ZrC, NbC, NiAl, MoSi₂, TiSi₂, CoSi₂ and TiN, and 9 were too high. That misses our mark for the values. The other functionals erred alike. The cell's size and the search's limits explain a part. The rest, which wasn't tested, is probably that real samples are off stoichiometry, and diffuse by clusters of defects or along boundaries. So diffusion in a real film may be many decades faster. The barrier wasn't checked apart from the other terms. In tests, a final mesh 1.6 times as dense moved 9 barriers by 0.01 eV on average (0.4% of their size, and 0.03 eV at most), and 21 vacancies' formation energies by 0.03 eV on average (1.4% of their size, and 0.13 eV at most). Cells of twice the size moved 14 barriers by 0.09 eV on average (3.0% of their size, and 0.39 eV at most), and 12 vacancies' formation energies by 0.07 eV on average (2.3% of their size, and 0.29 eV at most). VASP in our DFT code's place moved 7 barriers by 0.01 eV on average (0.3% of their size, and 0.02 eV at most), and 4 vacancies' formation energies by 0.01 eV on average (0.3% of their size, and 0.02 eV at most). The search can miss a lower path or form. Of 53 routes that a test searched again, twice as hard and with other potentials, 4 ended with a saddle or a resting form over 0.1 eV lower, and 2 with one that much higher, by up to 23% of the barrier. Binding energies are less sure in proportion. The denser mesh moved 7 of them by 0.03 eV on average (9% of their size, and 0.06 eV at most), and the larger cells moved 10 by 0.04 eV (10%, and 0.14 eV at most).", "host": {"name": "ordered TiAlN₂", "structure": "rock salt with its two metals in the γ-LiFeO₂ order, as a model of the random alloy", "space_group": "I4_1/amd (141)", "r²SCAN lattice constants, Å": [4.155, 4.155, 8.316], "r²SCAN bulk modulus, GPa": 278, "supercell": "128 sites, at least 11.75 Å from their images", "formation energy, eV per atom": {"r²SCAN": -1.56, "PBEsol": -1.51, "RPBE": -1.14, "optB86b-vdW": -1.54}, "r²SCAN mean Bader charges, e": {"Ti": 1.85, "Al": 2.54, "N": -2.19}}, "values": {"migration barrier, eV": {"r²SCAN": 3.88, "PBEsol": 3.48, "RPBE": 3.33, "optB86b-vdW": 3.5}, "vacancy's formation energy, eV": {"against pure N": {"r²SCAN": 4.14, "PBEsol": 3.79, "RPBE": 3.1, "optB86b-vdW": 3.96}}, "activation energy with equilibrium vacancies, eV": {"against pure N": {"r²SCAN": 6.71, "PBEsol": 6.34, "RPBE": 5.37, "optB86b-vdW": 6.44}}, "binding energy of the lowest pair, eV": {"r²SCAN": 1.31, "PBEsol": 0.92, "RPBE": 1.06, "optB86b-vdW": 1.02}, "activation energy at a fixed concentration of vacancies, eV": {"r²SCAN": 2.57, "PBEsol": 2.55, "RPBE": 2.27, "optB86b-vdW": 2.48}, "r²SCAN binding energy of a pair 5.09 Å apart, partly with the quicker settings, eV": -0.03, "the path's highest hop that moves the guest": {"in which": "the guest moves 2.33 Å", "its top over the lowest pair, eV": {"r²SCAN": 2.15, "PBEsol": 1.88, "RPBE": 1.87, "optB86b-vdW": 1.99}}, "directions": "That barrier is for travel within the (0 0 1) plane or any equivalent. A vacancy that goes further than 5.1 Å from the guest wasn't tried, and might open more directions at that barrier.", "migration barrier in all three dimensions (an upper bound), eV": {"r²SCAN": 4.05, "PBEsol": 3.99, "RPBE": 3.6, "optB86b-vdW": 3.87}, "agreement": "r²SCAN, PBEsol, RPBE and optB86b-vdW put the migration barrier from 3.33 to 3.88 eV, a spread of 14% of r²SCAN's value."}, "rates": {"about": "Each is log₁₀ of a rate in s⁻¹, as ν exp(−E/kT) with that functional's energy. ν is 11 THz, the frequency in a sine-shaped well of the limiting hop's r²SCAN height, length and mass. That leaves out the entropy and the number of equivalent hops, which can add two or more decades, and an error of 0.1 eV is 0.75 decades at 400 °C.", "one pair's passages over the highest saddle": {"100 °C": {"r²SCAN": -39.4, "PBEsol": -33.9, "RPBE": -31.9, "optB86b-vdW": -34.2}, "400 °C": {"r²SCAN": -16.0, "PBEsol": -13.0, "RPBE": -11.9, "optB86b-vdW": -13.1}, "800 °C": {"r²SCAN": -5.2, "PBEsol": -3.3, "RPBE": -2.6, "optB86b-vdW": -3.4}}}, "the lowest form, in r²SCAN": {"form": "The guest is on a site of N, 0.42 Å from its centre. Empty site: N (2.4 Å from the guest).", "guest's nearest atoms' distances, Å": {"Al": [2.23, 2.23, 2.56], "Ti": [2.38, 2.38, 2.58], "N": [2.82, 2.82, 2.89, 2.89]}, "guest's Bader charge, e": -1.94, "guest's Bader volume, Å³": 21.5, "guest's moment, μB": 0.01, "relaxation volume, Å³": 18.5, "atoms around the guest (x y z from it, Å)": "Al -0.01 2.19 -0.45; Al 0.00 -0.55 2.16; Ti 2.31 -0.43 -0.34; Ti -2.32 -0.43 -0.35; Al 0.00 -2.54 -0.32; Ti 0.00 -0.42 -2.54; N 2.16 1.76 -0.46; N -2.16 1.76 -0.46; N 2.13 -0.42 1.91; N -2.13 -0.42 1.91; N 0.00 1.75 -2.33; Ti 1.84 1.65 1.68; Ti -1.84 1.65 1.69; N 0.00 -2.46 1.71; N 2.08 -0.37 -2.49; N -2.08 -0.37 -2.49; N -2.12 -2.46 -0.41; N 2.12 -2.46 -0.41; N 0.00 -2.46 -2.31"}, "the highest saddle, in r²SCAN": {"on a hop in which": "an atom of N moves 3.03 Å", "guest's nearest atoms' distances, Å": {"Al": [2.31, 2.36, 2.39], "Ti": [2.4, 2.45, 2.63], "N": [2.68, 2.69, 2.73, 2.82, 2.87, 2.91, 2.96, 2.98]}, "guest's Bader charge, e": -1.21, "guest's Bader volume, Å³": 19.2, "guest's moment, μB": 0.0, "relaxation volume, Å³": 22.1, "atoms around the guest (x y z from it, Å)": "Al -0.54 -0.04 2.25; Al -0.51 2.30 -0.07; Al -0.49 -2.34 -0.07; Ti 2.40 -0.11 -0.04; Ti -0.49 0.00 -2.41; Ti -2.63 -0.03 -0.06; N 1.74 2.04 -0.16; N 1.62 -2.14 -0.14; N 1.71 -0.02 2.13; N 1.65 -0.02 -2.28; N -0.44 2.08 1.93; N -0.44 -2.12 1.94; N -0.44 2.08 -2.07; N -0.45 -2.10 -2.07; N -2.51 2.06 -0.16; N -2.51 -2.11 -0.16; N -2.51 -0.02 2.13; Ti 1.65 2.06 2.01; Al 1.56 -2.04 -2.14; Ti 1.65 -2.10 2.03; Al 1.63 2.03 -2.13; N -2.50 -0.01 -2.25"}, "path": {"about": "Energies here are r²SCAN's with the quicker settings, over form A, which is the lowest with the final ones. These hops can be repeated without end, and each round advances the guest by 2.94 Å along [1 -1 0] on average.", "forms": {"A": {"energy, eV": 0.0, "form": "The guest is on a site of N, 0.42 Å from its centre. Empty site: N (2.4 Å from the guest)."}, "B": {"energy, eV": 0.46, "form": "The guest is on a site of N, 0.31 Å from its centre. Empty site: N (2.6 Å from the guest)."}, "C": {"energy, eV": 1.04, "form": "The guest is on a site of N, 0.25 Å from its centre. Empty site: N (2.7 Å from the guest)."}, "D": {"energy, eV": 0.87, "form": "The guest is on a site of N, 0.34 Å from its centre. Empty site: N (2.6 Å from the guest)."}, "E": {"energy, eV": 1.35, "form": "The guest is on a site of N, 0.07 Å from its centre. Empty site: N (5.0 Å from the guest)."}, "F": {"energy, eV": 0.67, "form": "The guest is on a site of N, 0.36 Å from its centre. Empty site: N (3.8 Å from the guest)."}}, "hops": [{"from": "B", "to": "C", "in which": "the guest moves 2.39 Å", "top, eV": 2.16}, {"from": "C", "to": "D", "in which": "an atom of N moves 2.88 Å", "top, eV": 3.67}, {"from": "D", "to": "E", "in which": "an atom of N moves 2.74 Å", "top, eV": 2.98}, {"from": "E", "to": "F", "in which": "an atom of N moves 3.03 Å", "top, eV": 3.91}, {"from": "F", "to": "E", "in which": "an atom of N moves 3.03 Å", "top, eV": 3.91}, {"from": "E", "to": "D", "in which": "an atom of N moves 2.74 Å", "top, eV": 2.98}, {"from": "D", "to": "D", "in which": "the guest moves 2.33 Å", "top, eV": 2.2}, {"from": "D", "to": "C", "in which": "an atom of N moves 2.88 Å", "top, eV": 3.67}, {"from": "C", "to": "B", "in which": "the guest moves 2.39 Å", "top, eV": 2.16}]}, "run_times": ["r²SCAN relaxation of the perfect supercell, in our DFT code (128 atoms): 61 s on 16 vCPUs (AMD EPYC).", "r²SCAN single points at the full cutoff, on the fine mesh with a search for lower electronic states, and on the coarse mesh, in our DFT code, 8 runs (127 to 128 atoms): 960 to 2,652 s each on 16 vCPUs (AMD EPYC, Intel Xeon).", "single points in PBEsol, RPBE, optB86b-vdW, in our DFT code, 4 runs (127 to 128 atoms): 66 to 2,461 s each on 8 vCPUs (AMD EPYC).", "relaxations of a reference crystal or molecule in each functional, in our DFT code, 10 runs (1 to 8 atoms): 6 to 107 s each on 8 vCPUs (AMD EPYC, Intel Xeon).", "a search for forms and paths with the learned potential PET-OMat-S 1.0, which only proposes structures (127 atoms): 485 s on 8 vCPUs (Intel Xeon).", "a stretch of the search for the lowest path, which is many r²SCAN relaxations and elastic bands, in our DFT code (127 atoms): 2,398 s on 16 vCPUs (AMD EPYC).", "a search for single sites' forms with the learned potential PET-OMat-S 1.0, which only proposes structures, 2 runs (127 to 128 atoms): 111 to 343 s each on 4 vCPUs (AMD EPYC, Intel Xeon).", "r²SCAN relaxations of one site, in our DFT code, 2 runs (127 to 128 atoms): 41 to 102 s each on 8 vCPUs (AMD EPYC)."]}